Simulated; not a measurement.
{"formula": "Ca6TiO8", "space_group": "Fm-3m", "property": "Seebeck coefficient against doping and temperature", "of": {"carriers": "holes"}, "method": {"name": "Boltzmann equation at a constant relaxation time, on HSE06's bands with spin–orbit coupling, as our own script fitted them to its levels and r²SCAN's", "program": "The DFT code and BoltzTraP2 26.3.1"}, "notes": ["BoltzTraP2 interpolated the bands from 29 k-points that symmetry leaves distinct, and misses further points near the edges by about 2 meV.", "Each mass is that of one parabolic band with as many holes and the same conductivity or Seebeck coefficient.", "While one sign of carrier conducts, the coefficient depends on how the relaxation time changes with energy, and not on its length. The second set of values has scattering in proportion to the density of states, which in doped crystals missed measurements by more, nearly always falling short, and sometimes had the wrong sign.", "Doping only moves the Fermi level in the static crystal's bands, which is crude at 10²¹ per cm³. Phonon drag and polarons are left out, and whether the crystal can be so doped or so heated isn't calculated.", "The remaining notes are on the crystal's structure and ground state.", "In a wide-gap oxide of Ti, V, Nb, Ta, Mo or W, the gap in r²SCAN is typically 0 to 15% below the measured edge of absorption, by our tests."], "caution": "Some of these results are doubtful; see the notes after them.", "values": {"net_doping_per_cm3": [1e+18, 1e+19, 1e+20, 1e+21], "seebeck_coefficient_microvolt_per_K": {"300 K": [706, 509, 316, 151], "600 K": [811, 613, 416, 225], "900 K": [858, 659, 461, 265]}, "seebeck_coefficient_with_scattering_by_density_of_states_microvolt_per_K": {"300 K": [615, 418, 228, 83], "600 K": [731, 533, 336, 154], "900 K": [796, 598, 400, 210]}, "conductivity_over_relaxation_time_1e18_per_ohm_m_s": {"300 K": [0.0086, 0.086, 0.85, 8.0], "600 K": [0.007, 0.07, 0.7, 6.6], "900 K": [0.0056, 0.056, 0.55, 5.3]}, "fermi_level_below_the_valence_band_top_eV": {"300 K": [-0.14, -0.08, -0.02, 0.06], "600 K": [-0.35, -0.23, -0.11, 0.02], "900 K": [-0.59, -0.41, -0.24, -0.05]}, "conductivity_mass_in_electron_masses": {"300 K": [3.3, 3.3, 3.3, 3.5], "600 K": [4.0, 4.0, 4.0, 4.3], "900 K": [5.1, 5.1, 5.1, 5.3]}, "seebeck_mass_in_electron_masses": {"300 K": [5.2, 5.2, 5.4, 6.2], "600 K": [5.9, 5.9, 5.9, 5.9], "900 K": [5.6, 5.6, 5.6, 5.5]}, "highest_power_factor_over_relaxation_time_1e10_W_per_m_K2_s": {"300 K": 18, "600 K": 33, "900 K": 37}, "doping_at_that_power_factor_per_cm3": {"300 K": 1e+21, "600 K": 1e+21, "900 K": 1e+21}, "seebeck_coefficient_at_that_power_factor_microvolt_per_K": {"300 K": 151, "600 K": 225, "900 K": 265}, "gap_of_these_bands_eV": 5.18}, "structure": {"cell": {"a": 9.416}, "sites": [["Ca", "24d", 0, 0.25, 0.25], ["Ti", "4a", 0, 0, 0], ["O", "8c", 0.25, 0.25, 0.25], ["O", "24e", 0.2131, 0, 0]], "relaxed_in": "r²SCAN", "starting_structure": "a calculated one from the Alexandria database"}, "ground_state": {"method": "r²SCAN", "program": "dft", "energy_above_hull_meV_per_atom": 15, "magnetic_order": "none"}, "notes_on_the_results": {"notes": ["The bands are r²SCAN's, corrected by a fit to HSE06's own levels at 30 k-points. Near the edges the fit misses a point that is left out of it by about 2 meV, on average.", "The bands have a gap of 5.18 eV, against a gap of 3.96 eV in r²SCAN with spin–orbit coupling.", "Within 0.3 eV of their top, the valence bands have maxima at Γ (one valley, shared by 2 bands), at Γ (one valley, 0.04 eV lower), at X (3 valleys, 0.15 eV lower), at X (3 valleys, 0.17 eV lower) and further off at other points. Valleys with a barrier of under 15 meV between them count as one.", "The highest power factor is sought among the dopings of 10¹⁷ to 10²¹ per cm³ that give the coefficient the carriers' own sign, and leave the Fermi level within 0.5 eV of the gap. At 300, 600 and 900 K it is still rising at one of those limits."], "on_the_method": {"known_error": "In our only tests with gaps over 1 eV in r²SCAN, on three oxides and TiCoSb, whose gaps reach 2.2 eV, it fell short of all 14 measured coefficients, typically by a third."}}, "run_times": {"this_property": ["r²SCAN+SOC single point with band energies, 2 runs (15 atoms, 4×4×4 k-mesh): 13 s (bands at 16 k-points) and 38 s (bands at 33 k-points) on 16 vCPUs (AMD EPYC).", "r²SCAN+SOC single point with band energies (15 atoms, 4×4×4 k-mesh, bands at 3 k-points): 24 s on 4 vCPUs (AMD EPYC).", "Gaussian-process model of a hybrid's correction to the bands, 3 runs: 2 s each on 4 vCPUs (AMD EPYC), summing to 6 s.", "HSE06+SOC single point with band energies, 2 runs (15 atoms, 16 k-points, light settings): 90 s (bands at 9 k-points) and 3.3 min (bands at 18 k-points) on 16 vCPUs (AMD EPYC).", "BoltzTraP2, band interpolation and Boltzmann transport (15 atoms, 16 bands, 29 irreducible k-points): 12 s on 4 vCPUs (AMD EPYC).", "BoltzTraP2, band interpolation and search for valleys (15 atoms, 16 bands, 29 irreducible k-points): 5 s on 4 vCPUs (AMD EPYC).", "Together these used 93 vCPU-minutes."]}}